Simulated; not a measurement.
{"formula": "MgPd2Si", "space_group": "Pnma", "property": "optical response and colour of a metal", "method": {"name": "r²SCAN", "program": "dft", "known_error": "In our tests on 21 metals, its reflectance near 633 nm missed the measured one by 4 percentage points in the median, but by 19 to 28 in copper, TiN and AuAl₂, and in an earlier test by 38 in VN."}, "notes": ["The spectrum is that of independent particles, without local fields or spin–orbit coupling. The free electrons' damping isn't calculated, but taken as 0.1 eV. The transitions between bands are smeared by 0.1 eV, and their lifetimes, which would smooth peaks and dips, are left out.", "A reflectance is a flat surface's at normal incidence, and the colour is that of its mirror reflection in daylight. They and ε are means over polarisations. The film is free-standing and has that mean ε, and the sunlight is AM1.5G. The sphere is far smaller than the wavelength, and a value for a range is a mean over photon energy.", "The lowest plasmon is taken as the first energy at which ε₁ rises through zero with an ε₂ under 2, or under 5 if that zero is sharp. The strongest peak of energy loss can lie far higher. Over 8 eV ε₁ often grazes zero, so the plasmon can be many eV wide, and another zero could have counted. Its energy hasn't been tested against measurement."], "caution": "The crystal's structure or ground state is in some doubt; see the notes after the results.", "structure": {"cell": {"a": 6.696, "b": 6.992, "c": 5.34}, "sites": [["Mg", "4c", -0.0003, 0.25, 0.093], ["Pd", "8d", 0.1726, 0.5488, 0.3562], ["Si", "4c", 0.1193, 0.25, 0.5857]], "relaxed_in": "r²SCAN", "starting_structure": "a calculated one from the Alexandria database"}, "values": {"unscreened_plasma_energy_of_free_electrons_eV": 4.22, "least_unscreened_plasma_energy_over_polarisations_eV": 4.13, "polarisation_of_plasmon_and_onset": "none, as they are those of the mean ε", "lowest_plasmon_eV": 16.92, "interband_onset_eV": null, "reflectance_percent": {"450 nm": 50, "550 nm": 53, "633 nm": 58, "650 nm": 58}, "permittivity_at_633_nm": {"ε1": -4.6, "ε2": 17}, "interband_ε2": {"0.5 eV": 52, "0.75 eV": 50, "1 eV": 34, "1.25 eV": 23, "1.5 eV": 19, "2 eV": 17, "3 eV": 9.3, "5 eV": 6.5}, "plasmonic_quality_−ε1/ε2_at_633_nm": 0.26, "colour_CIELAB": {"L*": 78, "a*": 2, "b*": 4, "C*": 5}, "sunlight_absorbed_by_an_opaque_piece_percent": 41, "daylight_through_a_10_nm_film_percent": 30, "width_of_hyperbolic_range_eV": 0.0, "absorption_of_a_small_sphere_in_water_um2_per_um3": {"400 to 700 nm": 22, "700 to 1350 nm": 6.0}, "mean_interband_ε2_from_800_to_2500_nm": 35}, "ground_state": {"method": "r²SCAN", "program": "dft", "energy_above_hull_meV_per_atom": 15, "magnetic_order": "none"}, "notes_on_the_results": {"notes": ["The free electrons' plasma energy is 4.22 eV (4.1 along a, 4.2 along b and 4.3 along c). The mean ε₁ first rises through zero at 3.93 eV, but with an ε₂ of 7.1 that is too damped to count as a plasmon. The lowest zero that is sharp, or has little loss, is the plasmon at 16.92 eV.", "The mean ε₂ of the transitions between bands is already over 1 at 0.3 eV, the lowest energy that is looked at, so no onset is given. A clear window, in which it stays under 1 just above the plasmon, is looked for only where the plasmon lies under 5 eV.", "At 633 nm, depending on the polarisation, it reflects 57% along a, 57% along b and 60% along c, a contrast of 4 points by the unrounded values.", "The absorption of a small sphere of it in water has no strong, clear peak between 0.5 and 5 eV, but rises to 68 μm² per μm³ by 5 eV. The sphere's plasmon needs ε₁ near −3.5 and a small ε₂.", "From 4.93 eV to 7.44 eV, ε₁ is negative for one polarisation and positive for another, and that is the widest of several such stretches. But to count as hyperbolic it has to be larger in size than ε₂ in both, and no such range is 0.05 eV wide. Within that stretch it comes nearest at 5.48 eV, where ε is −0.95 + 5.8i along a, −1.9 + 6.5i along b and 1.1 + 4.9i along c.", "The remaining notes are on the crystal's structure and ground state.", "The crystal lies 15 meV per atom above another structure of this formula, one from OQMD in space group Cmcm."]}, "run_times": {"this_property": ["r²SCAN single point with independent-particle optics (16 atoms, 240 k-points, 120-point k-mesh for the optics, 218 bands, k·p interpolation between the k-points): 5.2 min on 4 vCPUs (Intel Xeon)."]}}